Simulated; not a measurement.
{"formula": "Ni2TiAl", "space_group": "Fm-3m", "property": "relaxed structure and formation energy", "method": {"name": "r²SCAN", "program": "dft", "known_error": "On alloys and other crystals with few anions or none in our tests, it missed measured formation enthalpies by 0.05 eV per atom and volumes by 1.5% on average."}, "notes": ["A learned potential took the relaxation's first steps, and DFT finished it. No distortion of lower symmetry was looked for, except any that an order of spins or orbitals brings, so the crystal may be unstable against one.", "The hull is built from a list of measured and predicted phases of these elements, in the same method. Most of those were relaxed by a learned potential and then loosely by DFT, which in a few left the potential's cell as it was.", "In our tests the cohesive energies of 22 transition metals missed by 0.4 eV per atom on average, and a compound carries its elements' errors in proportion.", "The states at the Fermi level are averaged over about 0.1 eV.", "Our list of phases has no other structure of this formula, so none was compared."], "structure": {"cell": {"a": 5.847}, "sites": [["Ni", "8c", 0.25, 0.25, 0.25], ["Ti", "4a", 0, 0, 0], ["Al", "4b", 0.5, 0.5, 0.5]], "relaxed_in": "r²SCAN", "before_relaxation": {"source": "a calculated one from the Materials Project", "space_group": "Fm-3m", "cell": {"a": 5.845}, "sites": [["Ni", "8c", 0.25, 0.25, 0.25], ["Ti", "4a", 0, 0, 0], ["Al", "4b", 0.5, 0.5, 0.5]]}}, "values": {"formation_energy_eV_per_atom": -0.636, "energy_above_hull_meV_per_atom": 0, "cohesive_energy_eV_per_atom": 5.03, "band_gap_eV": 0.0, "states_at_fermi_level_per_eV_per_atom": 0.83, "unenhanced_sommerfeld_coefficient_mJ_per_K2_per_mol_of_atoms": 1.96, "density_g_per_cm3": 6.39, "volume_Å3_per_atom": 12.49, "magnetic_order": "none", "dimensions_of_bonding": 3, "is_polar": false, "nearest_neighbours_Å": {"Ni–Al": 2.53, "Ni–Ti": 2.53}, "neighbours": {"Ni": "4 Al at 2.53 Å, 4 Ti at 2.53 Å and 6 Ni at 2.92 Å", "Ti": "8 Ni at 2.53 Å and 6 Al at 2.92 Å", "Al": "8 Ni at 2.53 Å and 6 Ti at 2.92 Å"}, "lowest_mixture_of_other_formulas": [{"formula": "TiNi3Al2", "space_group": "P-3m1", "share_of_atoms": 0.562, "formation_energy_eV_per_atom": -0.638, "structure_is_from": "Alexandria"}, {"formula": "Ti2Ni2Al", "space_group": "P4_2/mnm", "share_of_atoms": 0.312, "formation_energy_eV_per_atom": -0.53, "structure_is_by_analogy": true}, {"formula": "TiNi3", "space_group": "P6_3/mmc", "share_of_atoms": 0.125, "formation_energy_eV_per_atom": -0.465, "structure_is_from": "the Materials Project"}], "energy_above_that_mixture_meV_per_atom": -53}, "measured": ["Measured: Sommerfeld coefficient 3.342 mJ/(K²·mol of atoms) (Heusler).", "Measured: band gap 0 eV (Heusler, a metal, no gap).", "Measured: density 6.38 g/cm³ (DO3)."], "notes_on_the_results": {"notes": ["The formation energy is relative to ferromagnetic fcc Ni, ω-Ti (lower in r²SCAN than its usual form) and fcc Al.", "The relaxed crystal is itself among the listed phases, one from the Materials Project, and the Materials Project or the COD lists a sample in its space group.", "No lower state came from starting with parallel or opposed spins."]}, "run_times": {"relaxation_and_ground_state": ["r²SCAN single point, 16 runs: from 3 s (4 atoms, 9×9×9 k-mesh, light settings) to 41 s (8 atoms, 432 k-points, spin-polarised, light settings) on 4 vCPUs, summing to 4.5 min.", "r²SCAN relaxation, 3 runs (4 atoms, 4 steps): from 21 s (16×16×16 k-mesh) to 29 s (9×9×9 k-mesh, spin-polarised) on 4 vCPUs, summing to 73 s.", "r²SCAN single point with band energies (4 atoms, 1,024 k-points, bands at 145 k-points): 4 s on 4 vCPUs (AMD EPYC).", "Together these used 23 vCPU-minutes."]}}